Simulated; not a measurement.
{"formula": "Cd5ZnO6", "space_group": "C2/m", "property": "band gap", "method": {"name": "HSE06, without phonons or spin–orbit coupling, but for the values that name the coupling", "program": "dft", "known_error": "In our tests on 31 oxides and halides of Zn, Cd, Ga, In, Ge, Sn or Sb, HSE06's gap was nearly always narrower than the measured one, by 0.55 eV on average."}, "notes": ["HSE06's band edges were sought on its k-mesh, at points where the ground state's bands lie at or near their edges, and where its own levels pointed to a narrower gap. So a place that symmetry doesn't fix is usually taken from those bands, and is only rough.", "The change that spin–orbit coupling makes to the gap is from HSE06 made self-consistent with it.", "Coordinates of k are in the reciprocal axes of the conventional cell."], "values": {"band_gap_eV": 1.02, "gap_type": "indirect", "valence_top_at": "near k = (0.44, 0, −0.59)", "conduction_bottom_at": "Γ", "least_direct_gap_eV": 1.07, "least_direct_gap_at": "Γ", "band_gap_with_spin_orbit_eV": 1.02, "least_direct_gap_with_spin_orbit_eV": 1.06}, "measured": ["Measured on ZnCd5O6 (alloy, Fm-3m): band gap 1.09 eV (film, ARPES).", "Measured on ZnCd5O6 (alloy, Fm-3m): optical gap 2.88 eV (film, optical absorption)."], "structure": {"cell": {"a": 5.679, "b": 9.861, "c": 5.672, "beta": 109.41}, "sites": [["Cd", "2a", 0, 0, 0], ["Cd", "4g", 0, 0.334, 0], ["Cd", "4h", 0, 0.1668, 0.5], ["Zn", "2d", 0, 0.5, 0.5], ["O", "4i", 0.2675, 0, 0.7306], ["O", "8j", 0.2413, 0.3411, 0.7446]], "relaxed_in": "r²SCAN", "starting_structure": "a calculated one from the Alexandria database"}, "ground_state": {"method": "r²SCAN", "program": "dft", "energy_above_hull_meV_per_atom": 43, "band_gap_eV": 0.2, "magnetic_order": "none"}, "run_times": {"this_property": ["HSE06 single point with band energies, 3 runs (12 atoms): from 30 s (100 k-points, bands at 4 k-points) to 32 s (5×5×5 k-mesh, bands at 4 k-points) on 16 vCPUs (AMD EPYC), summing to 93 s.", "r²SCAN+SOC single point with band energies (12 atoms, 100 k-points, with a search for the band edges over many further k-points): 20 s on 16 vCPUs (Intel Xeon).", "HSE06+SOC single point with band energies (12 atoms, 100 k-points, bands at 2 k-points): 2.8 min on 32 vCPUs (AMD EPYC).", "Together these used 2.0 vCPU-hours."]}}